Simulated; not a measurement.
{"material": "amorphous Si₈₃B₁₁P₆ oxide", "family": "silicate glasses and oxynitrides", "design": {"base": "Si", "second": "B", "second_percent": 11, "third": "P", "third_percent": 6, "fourth": null, "fourth_percent": 0, "nitrogen": 0}, "nominal_atomic_percent": {"B": 3.7, "O": 66.39, "P": 2.02, "Si": 27.9}, "method": "One cell of this glass, which learned potentials quenched from the melt and DFT then relaxed. One cell's values scatter about the glass's. Springs kept the hot anions from pairing. So fast a quench leaves more disorder than a real glass has, and the composition may really crystallise or unmix. VASP then calculated the cells in r²SCAN+rVV10 at one k-point, without spin. A cell counts as relaxed if no force is over 0.15 eV/Å. A learned potential proposes how the ions follow a strain or a field, and directions in which it slides are pinned. That can leave one cell's modulus a fifth too high. The moduli are Voigt's averages, an upper bound. Neighbours are counted within 1.32 times the cation's usual distance to its three nearest anions, and their means are over the cations. The mean bond length averages each kind of bond's median. The formation energy is from the elements' crystals and molecules, whose runs had their own cutoff and k-meshes, with no correction. The electrons' responses are plain r²SCAN's. The spectrum is of independent electrons on a finer mesh, with the empty bands raised by HSE06's shift. Tauc's line is fitted where α is 30,000 to 200,000 per cm, and no gap is given where it ends well below the cells' lowest transitions. The index is at 633 nm, from ε∞ in a finite field, with that spectrum's dispersion.", "check_against_measurements": {"summary": "Against measurements on dense films and bulk glasses of oxides and oxynitrides, this method's mean error, and its root-mean-square error in a change, were: density 1% low and 5% (45 cases); Young's modulus 18% low and 21% (29 cases); index 1% high and 3% (34 cases); dielectric constant κ 3% low and 37% (76 cases); Tauc gap 13% low and 23% (31 cases, and 1 with no value). Over amorphous materials of all sorts, they were 1% high and 2% for 50 bond lengths, and 1% high and 13% for 53 coordination numbers. No formation energy or thermal conductivity was compared.", "properties": {"density": {"bar": "met", "least_change_taken_as_resolved": "12%"}, "Young's modulus": {"bar": "missed, with an error in a change of 21% (23% among films), against a bar of 11% and 64% for predicting no change", "least_change_taken_as_resolved": "26%"}, "refractive index": {"bar": "missed, with an error in a change of 4.1% among films, against a bar of 3.5% and 19% for predicting no change", "least_change_taken_as_resolved": "7%"}, "dielectric constant κ": {"bar": "missed, with an error in a change of 37% (45% among films), against a bar of 15% and 90% for predicting no change", "least_change_taken_as_resolved": "57%"}, "Tauc gap": {"bar": "missed, with an error in a change of 23%, against a bar of 9% and 39% for predicting no change", "least_change_taken_as_resolved": "26%"}, "mean bond length": {"bar": "missed, with an error in a change of 2.7% among films, against a bar of 2% and 22% for predicting no change", "least_change_taken_as_resolved": "4%"}, "mean coordination number": {"bar": "missed, with an error in a change of 13% (15% among films), against a bar of 10% and 69% for predicting no change", "least_change_taken_as_resolved": "17%"}}}, "atoms_in_the_cell": {"B": 4, "O": 67, "P": 2, "Si": 28}, "density_g_per_cm3": 2.085, "youngs_modulus_gpa": 51.484, "mean_coordination": 3.853, "mean_bond_length_angstrom": 1.592, "formation_energy_ev_per_atom": -2.845, "static_dielectric_constant": 3.658, "refractive_index": 1.442, "tauc_gap_ev": 7.482, "bulk_modulus_gpa": 29.298, "shear_modulus_gpa": 21.325, "electronic_dielectric_constant": 2.059, "hse06_gap_between_levels_at_gamma_ev": 6.684, "failures": [], "structure_from_the_learned_potential": {"cubic_cell_side_angstrom": 11.655, "positions_angstrom": {"B": [[5.699, 9.683, 5.638], [9.326, 3.2, 9.054], [1.13, 4.96, 8.422], [10.379, 5.416, 8.343]], "O": [[1.132, 10.387, 10.454], [0.4, 7.101, 2.728], [11.072, 8.554, 9.654], [1.342, 10.395, 6.67], [2.126, 1.664, 10.165], [9.976, 7.359, 4.505], [8.291, 8.894, 0.532], [7.802, 11.488, 0.062], [9.495, 3.424, 1.011], [0.986, 11.177, 1.286], [10.332, 11.455, 2.635], [7.636, 11.539, 2.638], [1.375, 3.797, 9.082], [3.38, 6.392, 10.722], [10.632, 1.118, 0.463], [5.422, 0.142, 1.06], [1.164, 6.022, 0.444], [9.878, 6.671, 8.246], [4.934, 9.61, 4.448], [0.29, 8.043, 7.194], [2.632, 3.961, 11.443], [2.061, 5.948, 8.413], [8.923, 11.596, 4.934], [3.114, 7.909, 3.146], [5.944, 9.734, 11.186], [4.898, 0.806, 3.883], [8.102, 9.839, 9.676], [5.32, 8.901, 6.674], [5.803, 4.507, 4.666], [9.567, 9.153, 7.59], [10.331, 8.972, 2.563], [6.293, 3.533, 7.622], [1.882, 1.343, 7.378], [10.55, 7.374, 0.588], [9.088, 1.979, 3.232], [7.156, 1.527, 6.148], [8.574, 7.14, 2.43], [2.807, 10.896, 3.44], [7.232, 2.128, 1.342], [7.756, 8.677, 4.311], [3.956, 3.943, 6.451], [8.379, 11.439, 7.538], [3.267, 11.422, 8.442], [9.521, 2.445, 10.167], [4.686, 6.435, 6.144], [6.553, 10.692, 5.776], [3.381, 5.322, 4.178], [0.15, 3.223, 11.313], [10.558, 10.233, 0.11], [5.062, 9.329, 1.893], [3.349, 10.347, 0.189], [8.73, 2.656, 7.959], [2.739, 8.243, 6.199], [1.343, 8.612, 0.721], [4.054, 7.527, 8.442], [7.829, 6.192, 4.633], [5.283, 7.04, 3.247], [3.531, 5.684, 1.598], [9.683, 4.515, 9.073], [4.477, 4.913, 8.865], [7.808, 4.191, 2.965], [11.601, 5.148, 7.783], [4.115, 2.33, 8.564], [10.409, 11.028, 9.236], [8.115, 3.881, 5.681], [3.562, 11.54, 5.794], [0.514, 8.829, 4.712]], "P": [[8.464, 7.438, 3.986], [3.84, 11.534, 4.251]], "Si": [[11.188, 8.106, 3.668], [2.448, 11.499, 7.002], [11.033, 11.403, 1.186], [4.709, 3.658, 7.874], [3.509, 6.176, 9.131], [6.979, 0.53, 1.294], [11.214, 10.058, 10.263], [4.637, 8.569, 3.211], [2.848, 1.347, 8.743], [4.895, 10.314, 0.637], [4.161, 7.786, 6.851], [7.56, 9.968, 11.184], [0.451, 7.308, 1.101], [1.232, 8.848, 6.168], [1.557, 3.144, 10.549], [2.688, 5.517, 0.241], [7.762, 0.036, 6.07], [4.453, 5.036, 5.365], [9.412, 8.176, 1.433], [9.079, 10.399, 8.509], [9.004, 0.36, 3.379], [3.758, 6.388, 3.02], [10.343, 2.585, 11.559], [7.575, 2.906, 6.86], [7.388, 4.643, 4.454], [10.643, 8.084, 8.144], [8.406, 2.95, 2.127], [1.761, 10.13, 0.296]]}}, "structure_relaxed_by_dft": {"cubic_cell_side_angstrom": 11.607, "positions_angstrom": {"B": [[5.718, 9.643, 5.616], [9.27, 3.176, 9.029], [1.143, 4.937, 8.372], [10.342, 5.383, 8.287]], "O": [[1.138, 10.327, 10.403], [0.354, 7.029, 2.724], [11.003, 8.518, 9.608], [1.332, 10.355, 6.63], [2.11, 1.618, 10.117], [9.883, 7.375, 4.509], [8.239, 8.869, 0.513], [7.771, 11.458, 0.032], [9.47, 3.448, 1.024], [0.998, 11.121, 1.283], [10.318, 11.404, 2.652], [7.626, 11.483, 2.608], [1.421, 3.774, 9.024], [3.354, 6.378, 10.712], [10.585, 1.126, 0.489], [5.398, 0.141, 1.047], [1.127, 5.958, 0.442], [9.836, 6.638, 8.179], [4.919, 9.615, 4.425], [0.311, 7.992, 7.169], [2.633, 3.923, 11.399], [2.051, 5.95, 8.391], [8.898, 11.553, 4.922], [3.066, 7.906, 3.131], [5.913, 9.7, 11.097], [4.986, 0.749, 3.883], [8.092, 9.795, 9.609], [5.355, 8.821, 6.62], [5.746, 4.475, 4.652], [9.55, 9.142, 7.516], [10.283, 8.937, 2.543], [6.262, 3.546, 7.596], [1.903, 1.341, 7.325], [10.466, 7.317, 0.581], [9.054, 1.982, 3.222], [7.119, 1.557, 6.087], [8.48, 7.157, 2.448], [2.912, 10.817, 3.329], [7.207, 2.135, 1.332], [7.656, 8.676, 4.338], [3.902, 3.897, 6.453], [8.35, 11.439, 7.512], [3.277, 11.346, 8.377], [9.442, 2.432, 10.153], [4.667, 6.37, 6.174], [6.526, 10.677, 5.782], [3.314, 5.323, 4.208], [0.145, 3.212, 11.23], [10.513, 10.198, 0.109], [5.081, 9.271, 1.868], [3.339, 10.265, 0.182], [8.68, 2.634, 7.931], [2.76, 8.217, 6.173], [1.313, 8.547, 0.722], [4.056, 7.525, 8.441], [7.742, 6.203, 4.629], [5.231, 7.022, 3.276], [3.483, 5.655, 1.628], [9.657, 4.483, 9.026], [4.445, 4.895, 8.858], [7.765, 4.197, 2.964], [11.565, 5.105, 7.728], [4.126, 2.297, 8.566], [10.389, 11.005, 9.183], [8.086, 3.913, 5.674], [3.545, 11.457, 5.712], [0.52, 8.773, 4.689]], "P": [[8.374, 7.448, 3.998], [3.93, 11.411, 4.193]], "Si": [[11.124, 8.066, 3.66], [2.459, 11.448, 6.933], [11.0, 11.359, 1.193], [4.681, 3.639, 7.871], [3.496, 6.173, 9.121], [6.954, 0.536, 1.277], [11.169, 10.019, 10.215], [4.595, 8.557, 3.188], [2.854, 1.312, 8.703], [4.882, 10.264, 0.618], [4.169, 7.746, 6.845], [7.528, 9.938, 11.105], [0.415, 7.245, 1.095], [1.243, 8.805, 6.143], [1.563, 3.111, 10.492], [2.663, 5.475, 0.259], [7.733, 0.07, 6.045], [4.4, 4.995, 5.372], [9.344, 8.147, 1.422], [9.062, 10.38, 8.449], [8.981, 0.362, 3.367], [3.702, 6.375, 3.041], [10.295, 2.586, 11.522], [7.54, 2.917, 6.833], [7.331, 4.647, 4.449], [10.598, 8.052, 8.091], [8.373, 2.962, 2.125], [1.754, 10.06, 0.296]]}}, "run_times": ["melt and quench on the learned potential PET-MAD-S 1.6 (with VASP's single points, to correct its pressure), 6 runs (99 to 101 atoms): 5,844 to 6,257 s each on 4 vCPUs (AMD EPYC).", "r²SCAN+rVV10 relaxation in VASP, 6 runs (99 to 101 atoms): 256 to 449 s each on 16 vCPUs (AMD EPYC, Intel Xeon).", "r²SCAN response to a field in VASP, 4 runs (101 atoms): 1,141 to 1,500 s each on 16 vCPUs (AMD EPYC).", "r²SCAN response to a field in VASP (again, by damped steps, as the Born charges had missed their sum rule), 4 runs (101 atoms): 1,635 to 6,143 s each on 16 vCPUs (AMD EPYC).", "r²SCAN+rVV10 force constants in VASP, 4 runs (101 atoms): 391 to 1,059 s each on 16 vCPUs (AMD EPYC, Intel Xeon).", "r²SCAN+rVV10 elastic constants in VASP, 6 runs (99 to 101 atoms): 645 to 1,046 s each on 16 vCPUs (AMD EPYC, Intel Xeon).", "HSE06 levels in VASP, 4 runs (101 atoms): 145 to 308 s each on 16 vCPUs (AMD EPYC, Intel Xeon).", "r²SCAN optical spectrum in VASP, 4 runs (101 atoms): 370 to 1,169 s each on 16 vCPUs (AMD EPYC, Intel Xeon)."]}